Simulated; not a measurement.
{"formula": "C14H9ClN2O2", "space_group": "P2_1", "property": "relaxed structure and formation energy", "method": {"name": "r²SCAN+rVV10", "program": "dft", "known_error": "On molecular and organic crystals with hydrogen in our tests, none with a Hubbard U, it put 14 formation energies 0.1 eV per atom below their measured enthalpies, and made volumes 5% too small, on average. Its competing phases and elements may have used any of our builds. Put on one zero, their energies agreed within 0.13 meV per atom in nine of ten, but about one magnetic run in fifty ended in another state."}, "notes": ["The hull is built from a list of measured and predicted phases of these elements, in the same method. Most of those were relaxed by a learned potential and then loosely by DFT, which in a few left the potential's cell as it was.", "The formation energy leaves out zero-point energy, which matters with so much hydrogen.", "The cohesive energy is relative to free atoms, and not to free molecules.", "An organic compound can lie far above the hull and still keep, since its bonds change only over high barriers.", "The groups are judged by their atoms' distances, and leave out bonds to metals.", "A label such as C1 counts that element's sites, in the structure's order.", "The formation energy is relative to graphite, H₂ molecules, O₂ molecules, N₂ molecules and Cl₂ molecules.", "Our list of phases has no other structure of this formula, so none was compared.", "In a crystal of molecules, the gap in r²SCAN+rVV10 was typically 35 to 45% narrower than by G₀W₀ in our tests."], "values": {"formation_energy_eV_per_atom": -0.091, "energy_above_hull_meV_per_atom": 320, "cohesive_energy_eV_per_atom": 5.29, "band_gap_eV": 3.06, "gap_is_direct": false, "least_direct_gap_eV": 3.12, "density_g_per_cm3": 1.58, "volume_Å3_per_atom": 10.22, "magnetic_order": "none", "covalent_groups_of_non_metals_per_formula_unit": {"C14H9ClN2O2": 1}, "dimensions_of_bonding": 0, "is_polar": true, "nearest_neighbours_Å": {"H–O": 0.99, "C–H": 1.08, "C–N": 1.31, "C–O": 1.34, "C–C": 1.38, "C–Cl": 1.73}, "neighbours": {"C1, C3, C6, C7, C9, C12, C13 and C14": "1 H at 1.08 Å and 2 C at 1.38 to 1.40 Å (C–C–C 119 to 121°)", "C2": "1 N at 1.31 Å, 1 O at 1.34 Å and 1 C at 1.44 Å", "C4": "2 N at 1.31 and 1.37 Å and 1 C at 1.46 Å", "C5 and C8": "3 C at 1.40 to 1.46 Å", "C10": "1 O at 1.34 Å and 2 C at 1.40 and 1.41 Å", "C11": "2 C at 1.39 Å (122° apart) and 1 Cl at 1.73 Å", "H1, H2, H3, H4, H5, H7, H8 and H9": "1 C at 1.08 Å", "H6": "1 O at 0.99 Å, facing 1 N at 1.77 Å (O–H···N 147°)", "O1": "1 C at 1.34 Å and 1 N at 1.41 Å (C–O–N 107°)", "O2": "1 H at 0.99 Å and 1 C at 1.34 Å", "N1": "1 C at 1.31 Å and 1 O at 1.41 Å (C–N–O 104°)", "N2": "2 C at 1.31 and 1.37 Å (103° apart)", "Cl": "1 C at 1.73 Å"}, "lowest_mixture_of_other_formulas": [{"formula": "C", "share_of_atoms": 0.482}, {"formula": "(NH4)2CO3·H2O", "space_group": "Pnma", "share_of_atoms": 0.304, "formation_energy_eV_per_atom": -0.855, "structure_is_from": "OQMD"}, {"formula": "NH4Cl", "space_group": "P-43m", "share_of_atoms": 0.214, "formation_energy_eV_per_atom": -0.706, "structure_is_from": "the Materials Project"}], "energy_above_that_mixture_meV_per_atom": 320}, "structure": {"cell": {"a": 6.236, "b": 4.945, "c": 18.701, "beta": 97.1}, "sites": [["C", "2a", 0, -0.0277, 0.1201], ["C", "2a", 0.0292, 0.6164, 0.2954], ["C", "2a", 0.0452, 0.7008, 0.5836], ["C", "2a", 0.0455, 0.3038, 0.2202], ["C", "2a", 0.073, 0.8243, 0.3488], ["C", "2a", 0.0902, 0.5, 0.6346], ["C", "2a", 0.0817, 0.7714, 0.0795], ["C", "2a", 0.1321, 0.0954, 0.1769], ["C", "2a", 0.1644, 0.2248, 0.452], ["C", "2a", 0.2857, 0.8528, 0.3842], ["C", "2a", 0.2974, 0.6963, 0.0957], ["C", "2a", 0.3281, 0.0541, 0.4364], ["C", "2a", 0.3484, 0.0184, 0.1917], ["C", "2a", 0.4316, 0.8183, 0.1511], ["H", "2a", -0.0202, 0.6752, 0.0356], ["H", "2a", 0.1663, 0.537, 0.8928], ["H", "2a", 0.1706, 0.8391, 0.5715], ["H", "2a", 0.199, 0.3802, 0.4926], ["H", "2a", 0.252, 0.4741, 0.6622], ["H", "2a", 0.3942, 0.5674, 0.3305], ["H", "2a", 0.402, 0.2551, 0.8375], ["H", "2a", 0.4526, 0.1175, 0.2344], ["H", "2a", 0.4908, 0.0751, 0.4638], ["O", "2a", 0.1728, 0.0728, 0.7357], ["O", "2a", 0.4488, 0.6929, 0.3698], ["N", "2a", 0.1613, 0.8631, 0.786], ["N", "2a", 0.1699, 0.4555, 0.2708], ["Cl", "2a", 0.402, 0.4448, 0.0455]], "relaxed_in": "r²SCAN+rVV10", "before_relaxation": {"source": "a measured one from the Crystallography Open Database", "space_group": "P2_1", "cell": {"a": 6.39, "b": 5.038, "c": 19.255, "beta": 97.98}, "sites": [["C", "2a", 0.0106, 0, 0.1217], ["C", "2a", 0.0387, 0.6203, 0.295], ["C", "2a", 0.0394, 0.6775, 0.584], ["C", "2a", 0.0527, 0.3227, 0.2198], ["C", "2a", 0.0783, 0.8224, 0.3471], ["C", "2a", 0.0814, 0.4873, 0.6356], ["C", "2a", 0.0886, 0.8031, 0.0814], ["C", "2a", 0.136, 0.1154, 0.1771], ["C", "2a", 0.1621, 0.2033, 0.4509], ["C", "2a", 0.2819, 0.8491, 0.3838], ["C", "2a", 0.2985, 0.7359, 0.0977], ["C", "2a", 0.3199, 0.0452, 0.4349], ["C", "2a", 0.3482, 0.0433, 0.1918], ["C", "2a", 0.4271, 0.8477, 0.1515], ["H", "2a", 0.0022, 0.7202, 0.045], ["H", "2a", 0.1292, 0.5542, 0.8892], ["H", "2a", 0.1469, 0.7875, 0.5729], ["H", "2a", 0.1905, 0.3307, 0.4859], ["H", "2a", 0.218, 0.469, 0.6591], ["H", "2a", 0.403, 0.5694, 0.327], ["H", "2a", 0.4327, 0.2941, 0.8385], ["H", "2a", 0.436, 0.125, 0.2281], ["H", "2a", 0.4559, 0.0679, 0.4584], ["O", "2a", 0.1607, 0.0823, 0.7378], ["O", "2a", 0.4467, 0.7018, 0.3699], ["N", "2a", 0.1478, 0.8787, 0.7876], ["N", "2a", 0.1734, 0.4681, 0.2703], ["Cl", "2a", 0.4006, 0.4903, 0.0473]]}}, "measured": ["Measured at an unlisted temperature: a = 6.390 Å, b = 5.038 Å, c = 19.255 Å and β = 97.98° (Ding et al., Acta Crystallographica E, 2006; COD 2211425). The relaxed volume is 6.8% smaller. In the measured cell, the relaxed fractional coordinates put every atom but H within 0.18 Å of its measured place, and every H within 0.36 Å. A measured place of H is often rough, above all where it was found with X-rays, which hardly see H and put it too near the atom that it is bonded to."], "notes_on_the_results": {"notes": ["DFT reaches this structure both by itself and after a learned potential has taken the relaxation's first steps. No distortion of lower symmetry was looked for, except any that an order of spins or orbitals brings, so the crystal may be unstable against one.", "Its volume ends 7% smaller than in the measured structure from which it began. The calculation leaves out thermal and zero-point expansion.", "The strongest bonds, judged by their lengths, form separate C₁₄H₉O₂N₂Cl groups, and the shortest contact between those is H–H at 2.22 Å. Between atoms other than H it is C–C at 3.13 Å.", "No moments survive from a start with parallel spins.", "The band gap is indirect, from a point near k = (0.38, 0.48, −0.62) to Γ. The least direct gap lies at a point near k = (0.49, 0.46, −0.51). Here k is in the reciprocal axes of the conventional cell."]}, "run_times": {"relaxation_and_ground_state": ["The learned potential PET-MAD, first guess at the structure, which DFT may not use (56 atoms): 35 s on 4 vCPUs (AMD EPYC).", "r²SCAN+rVV10 single point, 2 runs (56 atoms, 18 k-points, spin-polarised): 16 to 19 s each on 16 vCPUs (AMD EPYC).", "r²SCAN+rVV10 relaxation, 3 runs (56 atoms): from 24 s (12 k-points, 9 steps) to 49 s (18 k-points, 14 steps) on 16 vCPUs (AMD EPYC), summing to 1.7 min.", "r²SCAN+rVV10 single point with band energies, 4 runs (56 atoms, 18 k-points): from 14 s (bands at 10 k-points) to 33 s (bands at 69 k-points) on 16 vCPUs (AMD EPYC), summing to 96 s.", "Together these used 64 vCPU-minutes."]}}